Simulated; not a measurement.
{"formula": "Ti2AlN", "space_group": "P6_3/mmc", "property": "dilute substitutional solute", "of": {"solute": "In"}, "method": {"name": "r²SCAN supercell, relaxed in a fixed cell and corrected for its strain", "program": "dft", "known_error": "In pure non-magnetic metals, plain r²SCAN missed 22 measured heats of solution by 0.13 eV on average and up to 0.5, 32 changes of volume by 0.6 Å³ and up to 3.8, with transition metals' the worst, and 18 bindings with a vacancy by 0.07 eV and up to 0.2, and all three heats at saturation were 0.3 to 0.7 eV too high; no compound was checked."}, "notes": ["One atom of In took the place of one of Al or Ti or N in a supercell of 96 atoms that repeats every 10.3 Å, and the atoms were relaxed in the fixed cell. Each of three unlike sites was calculated.", "No site between the atoms was calculated. Each relaxation kept its starting symmetry, so a lower form with less would have been missed. Zero-point motion and the entropy of vibrations are left out."], "structure": {"cell": {"a": 2.976, "c": 13.622}, "sites": [["Ti", "4f", "1/3", "2/3", 0.5856], ["Al", "2c", "1/3", "2/3", 0.25], ["N", "2a", 0, 0, 0]], "relaxed_in": "r²SCAN", "starting_structure": "a calculated one from the Materials Project"}, "values": {"replaces": "Al", "heat_of_solution_from_its_element_eV": -0.37, "chemical_potential_of_the_replaced_atom_for_that_heat_from_its_element_eV": -0.78, "heat_of_solution_at_saturation_eV": 0.1, "change_of_volume_Å3_per_solute_atom": 4.3}, "ground_state": {"method": "r²SCAN", "program": "dft", "energy_above_hull_meV_per_atom": 0, "magnetic_order": "none"}, "notes_on_the_results": {"notes": ["Its heat of solution on Al is −0.37 eV, counted from tetragonal In (space group I4/mmm), so dissolving it gives off heat. That is for the growth of the host that favours the solute most, with a chemical potential, counted from the element at 0 K, of −0.78 eV for Al, in equilibrium with solid Ti₂N from the Materials Project. It would be 2.78 eV on Ti and 6.62 eV on N, in the growth that favours each. So those differences aren't site preferences. In a growth in which the host is poorest in Al, the In prefers the site of Al to that of Ti by 3.63 eV. In a growth in which the host is poorest in Ti, the In prefers the site of Al to that of Ti by 2.66 eV. In a growth in which the host is poorest in N, the In prefers the site of Al to that of Ti by 3.57 eV. At saturation the heat on Al is 0.10 eV, with chemical potentials, counted from the elements at 0 K, of −0.01 eV for In and −0.33 eV for Al, in equilibrium with solid Ti₂InN from the Materials Project. The higher that is, the less dissolves.", "Relaxing moves the nearest atoms: 6 Ti by 0.04 Å outwards on average; 6 Al by 0.05 Å outwards on average. By the cell's stress and the host's bulk modulus, each atom of In would swell the crystal by 4.3 Å³, or 33% of a mean atom's volume. No moment was put on the solute."]}, "run_times": {"this_property": ["Choice of a supercell: 2 s on 16 vCPUs (Intel Xeon).", "r²SCAN single point, 3 runs (8 atoms, 2,160 k-points): 15 to 16 s each on 4 vCPUs, summing to 46 s.", "r²SCAN single point, 6 runs (96 atoms): from 56 s (18 k-points, spin-polarised) to 3.1 min (180 k-points) on 16 vCPUs (AMD EPYC), summing to 12 min.", "r²SCAN relaxation in a fixed cell, 6 runs (96 atoms, 18 k-points): from 40 s to 82 s (both of those: 4 steps) on 16 vCPUs (AMD EPYC), summing to 6.0 min.", "Together these used 4.8 vCPU-hours.", "Its runs, timed or not, include those on the perfect crystal, but not any shared ones behind its elements' energies and its competing phases."]}}